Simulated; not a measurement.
{"formula": "AcBiOSe2", "space_group": "P4/nmm", "property": "Bader charges", "method": {"name": "r²SCAN+rVV10, with Bader's analysis of the density", "program": "our DFT code", "known_error": "In our tests on over 100 crystals, our DFT code's and VASP's mean charges of an element differed by 0.01 e in the median, and by about 0.3 e at most, in perchlorates, where our DFT code's match a calculation with all the electrons."}, "notes": ["Sites are numbered by element in the order of the structure's list, and are given only where an element's atoms differ by 0.05 e or more.", "A Bader charge is not an oxidation state: in a salt it's usually smaller, and in an alloy it also counts how the atoms share the space.", "Our own script averages the atoms' charges, and gives any maximum of the density on a bond between two like atoms of a non-metal or metalloid to those atoms.", "The values leave out spin–orbit coupling.", "The remaining notes are on the crystal's structure and ground state.", "The ground state's two gaps alone don't show whether spin–orbit coupling has inverted the bands.", "Without spin–orbit coupling, the gap in r²SCAN+rVV10 of a compound of Pb, Bi or Po can be far wider than the real one, as it is in PbTe and Bi₂Te₃.", "With spin–orbit coupling a gap in r²SCAN+rVV10 is usually too narrow, unless the bands are inverted, so it needn't be nearer the real one than the gap without."], "structure": {"origin_choice": 2, "cell": {"a": 4.199, "c": 14.741}, "sites": [["Bi", "2c", 0.25, 0.25, 0.3719], ["Ac", "2c", 0.25, 0.25, 0.912], ["O", "2a", 0.75, 0.25, 0], ["Se", "2c", 0.25, 0.25, 0.1942], ["Se", "2c", 0.25, 0.25, 0.6032]], "relaxed_in": "r²SCAN+rVV10", "starting_structure": "a calculated one from the Alexandria database"}, "values": {"mean_charges_e": {"Bi": 1.13, "Ac": 2.18, "O": -1.43, "Se": -0.94}, "charges_of_unlike_sites_e": {"Se1": -1.04, "Se2": -0.84}, "mean_basin_volumes_Å3": {"Bi": 25.1, "Ac": 22.9, "O": 13.8, "Se": 34.1}}, "ground_state": {"method": "r²SCAN+rVV10", "program": "our DFT code", "energy_above_hull_meV_per_atom": 0, "magnetic_order": "none"}, "run_times": {"this_property": ["Our DFT code, r²SCAN+rVV10 single point with Bader charges (10 atoms, 243 k-points): 49 s on 4 vCPUs (Intel Xeon)."]}}